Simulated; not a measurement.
{"formula": "TbVO2(SeO3)2", "space_group": "P2_1/m", "property": "refractive index and optical absorption", "method": {"name": "r²SCAN by independent particles, moved to HSE06's gap, without excitons, local fields, phonons or spin–orbit coupling", "program": "our DFT code", "known_error": "We have no test with 4f electrons held in the core, and in our tests on 54 other crystals with direct gaps over 1.2 eV, it missed the refractive index measured below the gap by 3% on average."}, "notes": ["The 4f electrons of Tb are held in the core, so every transition from or to them is missing, and the real crystal can absorb light below these onsets.", "The onsets share the error of HSE06's gap. In our tests on 25 oxides of early transition metals to which it gave 2 to 4 eV, HSE06 missed the measured gap, mostly an edge of absorption, by 0.4 eV on average, and was usually too wide.", "Coordinates of k are in the reciprocal axes of the conventional cell.", "The remaining notes are on the crystal's structure and ground state.", "Tb is calculated as trivalent, with its 4f electrons held in the core, so their moment and levels are left out. Its PAW file is pslibrary's, regenerated with an added f projector that was set by agreement with VASP.", "Tb's filled 4f level can really lie above the anions' bands, and narrow the gap greatly.", "The gap in r²SCAN is typically 20 to 30% too narrow, by our tests."], "values": {"refractive_index_at_long_wavelengths": 2.14, "electronic_permittivity": 4.6, "refractive_index_at_589_nm": 2.26, "refractive_index_at_589_nm_by_polarisation": {"at 32° from c": 2.11, "at 33° from a": 2.13, "along b": 2.52}, "birefringence_at_long_wavelengths": 0.27, "birefringence_at_589_nm": 0.406, "abbe_number": 9.2, "onset_of_direct_absorption_at_1_per_μm_eV": 2.75, "onset_above_band_gap_eV": 0.0, "onset_of_direct_absorption_at_10_per_μm_eV": 3.17, "direct_absorption_at_589_nm_per_μm": 0, "efficiency_of_an_ideal_solar_cell_0.5_μm_thick_by_direct_absorption_percent": 7.8}, "structure": {"cell": {"a": 6.686, "b": 6.943, "c": 13.512, "beta": 90.96}, "sites": [["Tb", "2e", 0.0775, 0.25, 0.0658], ["Tb", "2e", 0.6314, 0.25, 0.8638], ["V", "4f", 0.3784, 0.0092, 0.6187], ["Se", "2e", 0.0378, 0.25, 0.3464], ["Se", "2e", 0.1129, 0.25, 0.84], ["Se", "2e", 0.5481, 0.25, 0.1339], ["Se", "2e", 0.7982, 0.25, 0.594], ["O", "2e", 0.3067, 0.25, 0.5773], ["O", "2e", 0.3118, 0.25, 0.9189], ["O", "2e", 0.5758, 0.25, 0.3843], ["O", "2e", 0.7114, 0.25, 0.0378], ["O", "2e", 0.7962, 0.25, 0.7177], ["O", "2e", 0.9827, 0.25, 0.2257], ["O", "4f", 0.0231, 0.577, 0.0984], ["O", "4f", 0.0962, 0.5541, 0.6116], ["O", "4f", 0.3573, 0.5552, 0.4336], ["O", "4f", 0.3787, 0.0739, 0.1031], ["O", "4f", 0.4214, 0.059, 0.7341]], "relaxed_in": "r²SCAN", "starting_structure": "a measured one from the Crystallography Open Database"}, "ground_state": {"method": "r²SCAN", "program": "our DFT code", "energy_above_hull_meV_per_atom": 0, "magnetic_order_without_4f_moments": "none"}, "notes_on_the_results": {"notes": ["Every transition is moved up by 0.88 eV, which makes the least direct gap 2.75 eV, as in HSE06. That is also its band gap.", "The transition across r²SCAN's least direct gap, at the zone-boundary point k = (0.5, 0, −0.5), is weak: its Kane energy 2|p|²/m is 0.97 eV, as a mean over polarisations. The first transition at that point whose mean Kane energy is 1 eV or more lies 2.57 eV higher.", "Some polarisation reaches 1 per μm at 2.75 eV, and at 3.77 eV all of them do, a spread of 1.01 eV. The first polarisation lies along b and the last nearly perpendicular to the ab plane, 90° apart.", "Up to 10 eV, the mean ε₂, smoothed by 0.1 eV, has 5 peaks, of which the lowest in energy and the most prominent are 1.5 at 3.2 eV, 3.1 at 4.4 eV, 4.5 at 7.4 eV and 4.4 at 9.2 eV.", "Sunlight (AM1.5G) offers 3.5 mA/cm² above the band gap of 2.75 eV, of which a film 500 nm thick on a mirror, with no reflection at its front, absorbs 3.5. With only the radiative loss of a perfect absorber with that gap, a film's efficiency would be 7.8%."]}, "run_times": {"this_property": ["Our DFT code, HSE06 single point with band energies (48 atoms, 18 k-points, bands at 8 k-points): 10 min on 32 vCPUs (AMD EPYC).", "Our DFT code, r²SCAN single point with independent-particle optics (48 atoms, 24 k-points, 385 bands, k·p interpolation between the k-points): 87 s on 16 vCPUs (AMD EPYC).", "Our DFT code, r²SCAN single point with independent-particle optics (48 atoms, 24 k-points, 1 k-point for the optics, 107 empty bands): 61 s on 16 vCPUs (AMD EPYC).", "Together these used 6.2 vCPU-hours."]}}